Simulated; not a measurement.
{"formula": "Ca3Co2Cu2P4", "space_group": "P-3m1", "property": "Bader charges", "method": {"name": "r²SCAN, with Bader's analysis of the density", "program": "our DFT code", "known_error": "In our tests on over 100 crystals, our DFT code's and VASP's mean charges of an element differed by 0.01 e in the median, and by about 0.3 e at most, in perchlorates, where our DFT code's match a calculation with all the electrons."}, "notes": ["Sites are numbered by element in the order of the structure's list, and are given only where an element's atoms differ by 0.05 e or more.", "A Bader charge is not an oxidation state: in a salt it's usually smaller, and in an alloy it also counts how the atoms share the space.", "Our own script averages the atoms' charges, and gives any maximum of the density on a bond between two like atoms of a non-metal or metalloid to those atoms.", "Electrons between the atoms, as in an electride, count as an atom's unless the density has a maximum there.", "The remaining notes are on the crystal's structure and ground state.", "r²SCAN puts the magnetic metals Cr, Fe and Co too low in energy beside many of their compounds, so one that has been made can seem unstable, most of all where that element is among its competing phases.", "r²SCAN can give a metal moments that are too large, or that the real one lacks, and can choose the wrong order."], "caution": "The crystal's structure or ground state is in some doubt; see the notes after the results.", "structure": {"cell": {"a": 3.876, "c": 14.634}, "sites": [["Ca", "1a", 0, 0, 0], ["Ca", "2c", 0, 0, 0.2815], ["Co", "2d", "1/3", "2/3", 0.4436], ["Cu", "2d", "1/3", "2/3", 0.8586], ["P", "2d", "1/3", "2/3", 0.1384], ["P", "2d", "1/3", "2/3", 0.5915]], "relaxed_in": "r²SCAN", "starting_structure": "a calculated one from the Open Quantum Materials Database"}, "values": {"mean_charges_e": {"Ca": 1.42, "Co": 0.21, "Cu": -0.13, "P": -1.1}, "charges_of_unlike_sites_e": {"P1": -1.25, "P2": -0.95}, "mean_basin_volumes_Å3": {"Ca": 13.1, "Co": 13.5, "Cu": 15.7, "P": 23.2}}, "ground_state": {"method": "r²SCAN", "program": "our DFT code", "energy_above_hull_meV_per_atom": 78, "magnetic_order": "antiferromagnetic"}, "notes_on_the_results": {"notes": ["The remaining notes are on the crystal's structure and ground state.", "In its magnetic order, a distortion strains the crystal by up to 0.2% and shifts atoms by up to 0.04 Å, which is averaged out in the structure that is given."]}, "run_times": {"this_property": ["Our DFT code, r²SCAN single point with Bader charges (22 atoms, 240 k-points, spin-polarised): 67 s on 16 vCPUs (AMD EPYC)."]}}